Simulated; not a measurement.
{"formula": "Mn2CoZnN", "space_group": "P4/mmm", "property": "relaxed structure and formation energy", "method": {"name": "r²SCAN", "program": "dft", "known_error": "On magnetic metals in our tests, it missed measured formation enthalpies by 0.08 eV per atom and volumes by 2% on average. Its competing phases and elements may have used one too. Put on one zero, their energies agreed within 0.13 meV per atom in nine of ten, but about one magnetic run in fifty ended in another state."}, "notes": ["A learned potential took the relaxation's first steps, and DFT finished it. No distortion of lower symmetry was looked for, except any that an order of spins or orbitals brings, so the crystal may be unstable against one.", "The hull is built from a list of measured and predicted phases of these elements, in the same method. Most of those were relaxed by a learned potential and then loosely by DFT, which in a few left the potential's cell as it was.", "In our tests the cohesive energies of 22 transition metals missed by 0.4 eV per atom on average, and a compound carries its elements' errors in proportion.", "The states at the Fermi level are averaged over about 0.1 eV.", "Our list of phases has no other structure of this formula, so none was compared.", "r²SCAN can give a metal moments that are too large, or that the real one lacks, and can choose the wrong order.", "r²SCAN's large moments on Mn made several metals' volumes over 5% too large in our tests."], "caution": "Some of these results are doubtful; see the notes after them.", "values": {"formation_energy_eV_per_atom": -0.282, "energy_above_hull_meV_per_atom": 71, "cohesive_energy_eV_per_atom": 3.77, "band_gap_eV": 0.0, "states_at_fermi_level_per_eV_per_atom": 0.34, "unenhanced_sommerfeld_coefficient_mJ_per_K2_per_mol_of_atoms": 0.79, "density_g_per_cm3": 7.08, "volume_Å3_per_atom": 11.65, "magnetic_order": "ferromagnetic", "kind_of_order_is_decided_in_this_method": false, "net_moment_μB_per_formula_unit": 8.05, "dimensions_of_bonding": 3, "is_polar": false, "nearest_neighbours_Å": {"Co–N": 1.88, "Mn–N": 1.97, "Mn–Zn": 2.72}, "neighbours": {"Mn": "2 N at 1.97 Å (180° apart), 4 Co at 2.72 Å, 4 Zn at 2.72 Å and 4 Mn at 2.78 Å", "Co": "2 N at 1.88 Å (180° apart), 8 Mn at 2.72 Å and 4 Zn at 2.78 Å", "Zn": "8 Mn at 2.72 Å and 4 Co at 2.78 Å [cuboctahedron]", "N": "2 Co at 1.88 Å and 4 Mn at 1.97 Å [NCo₂Mn₄ octahedron]"}, "shortest_distances_of_other_pairs_Å": {"Co–Co": 3.76, "Zn–Zn": 3.76}, "lowest_mixture_of_other_formulas": [{"formula": "Mn3N2", "space_group": "I4/mmm", "share_of_atoms": 0.5, "formation_energy_eV_per_atom": -0.585, "structure_is_from": "the Materials Project"}, {"formula": "MnCoZn2", "space_group": "I4/mmm", "share_of_atoms": 0.229, "formation_energy_eV_per_atom": -0.135, "structure_is_from": "Alexandria"}, {"formula": "Co2Zn3", "space_group": "P4_132", "share_of_atoms": 0.143, "formation_energy_eV_per_atom": -0.069, "structure_is_from": "our own calculations"}, {"formula": "MnCo2", "space_group": "Cmmm", "share_of_atoms": 0.129, "formation_energy_eV_per_atom": -0.151, "structure_is_from": "our own calculations"}], "energy_above_that_mixture_meV_per_atom": 71}, "structure": {"cell": {"a": 3.939, "c": 3.755}, "sites": [["Mn", "2e", 0, 0.5, 0.5], ["Co", "1a", 0, 0, 0], ["Zn", "1c", 0.5, 0.5, 0], ["N", "1b", 0, 0, 0.5]], "relaxed_in": "r²SCAN", "before_relaxation": {"source": "a calculated one from the Alexandria database", "space_group": "P4/mmm", "cell": {"a": 3.78, "c": 3.807}, "sites": [["Mn", "2e", 0, 0.5, 0.5], ["Co", "1a", 0, 0, 0], ["Zn", "1c", 0.5, 0.5, 0], ["N", "1b", 0, 0, 0.5]]}}, "notes_on_the_results": {"notes": ["The formation energy is relative to antiferromagnetic δ-Mn (lower in r²SCAN than its usual form), ferromagnetic fcc Co (lower in r²SCAN than its usual form), hcp Zn and N₂ molecules.", "The magnetic order is undecided, since the lowest states are too close to rank with confidence."]}, "run_times": {"relaxation_and_ground_state": ["The learned potential PET-OMat, first guess at the structure, which DFT may not use (5 atoms): 13 s on 4 vCPUs (AMD EPYC).", "r²SCAN single point, 12 runs (spin-polarised): from 8 s (5 atoms, 180 k-points) to 21 s (10 atoms, 350 k-points, light settings) on 4 vCPUs (AMD EPYC), summing to 2.7 min.", "r²SCAN single point, 3 runs (spin-polarised): from 10 s (10 atoms, 7×7×7 k-mesh, light settings) to 22 s (10 atoms, 800 k-points) on 16 vCPUs (AMD EPYC), summing to 51 s.", "r²SCAN relaxation (5 atoms, 686 k-points, spin-polarised, 6 steps): 20 s on 4 vCPUs (AMD EPYC).", "r²SCAN relaxation, 5 runs (spin-polarised): from 10 s (5 atoms, 1,600 k-points, 4 steps) to 35 s (10 atoms, 320 k-points, 12 steps) on 16 vCPUs (AMD EPYC), summing to 1.9 min.", "r²SCAN single point, 2 runs (spin-polarised, light settings): 1.7 min (5 atoms, 686 k-points) and 4.3 min (10 atoms, 384 k-points) on 4 vCPUs (AMD EPYC).", "r²SCAN single point with band energies (5 atoms, 1,600 k-points, bands at 333 k-points, spin-polarised): 12 s on 16 vCPUs (AMD EPYC).", "Together these used 84 vCPU-minutes."]}}